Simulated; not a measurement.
{"title": "CHF₃ breaking its C–F bond, on bare Rh(111)", "sort": "an etchant's dissociation", "process": "chemical etching, by neutral molecules or atoms in a vacuum, with no ions, light or solvent", "equation": "the surface + CHF₃(g) → CHF₂ (on 1 Rh) + F (on 1 Rh)", "notation": "A star marks an atom that is bound to the rest of the solid, a dot a dangling bond, and (g) one molecule or atom in the gas.", "surface": "bare Rh(111).", "molecules": ["CHF₃, trifluoromethane"], "series": [{"series": "A molecule breaks one of its bonds on a bare surface (the surface: bare Rh(111))", "what_changes": "the etchant", "here": "CHF₃"}, {"series": "A molecule breaks one of its bonds on a bare surface (the etchant: CHF₃)", "what_changes": "the surface and its site", "here": "bare Rh(111)"}], "method": {"slab": "The slab was cut from the bulk crystal, with 4 atomic layers. The lowest 2 are held at the bulk's places. For this record DFT relaxed all but the 32 held atoms of the slab's 64 (Rh₆₄), in a periodic cell of 10.71 by 10.71 Å at 120° (0.99 nm²) that is 25 Å high.", "dft": "Plane-wave PAW DFT, with a cutoff of 570 eV (around which the plane waves fade out), a 3×3 mesh of k-points centred on Γ, Gaussian smearing of 0.2 eV and a dipole correction. Each gas is one molecule in a box, at the same cutoff. Structures were converged on r²SCAN+rVV10's own forces, to 0.03 eV/Å unless a doubt says otherwise, by our optimiser, in which a learned potential only chooses the next point. Each energy is then a single point with a search for lower electronic states, magnetic ones included. That search keeps the metal's magnetic order. The values in rev-vdW-DF2 and RPBE are such single points on r²SCAN+rVV10's structures, and not those methods' own minima or saddles. RPBE has no dispersion term, so can put a state that dispersion binds, as it does a large adsorbed molecule, far too high.", "search": "Paths were searched with the potential PET-MAD (PET-MAD-S 1.6, learned from r²SCAN without spin), with D3(BJ) added. From 2 choices of reacting atoms it relaxed 124 poses with the bonds half made, tried to climb from 24 of them to saddles, and drove the bonds from 10 other starts, and found 17 paths, repeats included. The choices were of these sorts: with only F drawn to Rh; with F drawn to Rh and C to Rh. 3 of the lowest paths were then tried in DFT. The record gives one that runs downhill from the gas if there is one, and otherwise the lowest, preferring those without side reactions. Each saddle has a negative curvature in DFT, and was followed down on both sides. A lower path, or another reaction altogether, may exist. Any barrier between the gas and the path's start wasn't searched for in DFT. Beside those counts, a second search from 35 new starts, with another learned potential, offered DFT one further path. The lowest product was sought from poses of the whole gas, and then by 408 relaxations in another learned potential, with the fragments set down at random sites or as in like cases' products. DFT relaxed 4 of the forms that those searches gave. The times that are listed leave out those searches' runs on the potentials.", "zero_point_terms": "They are harmonic, from the vibrations of 6 atoms at and around the reacting bonds, with all the others held.", "warnings": "The optimiser's points go through the program's interface for dynamics, which can warn of a trajectory's energy whenever the search jumps to an unrelated structure. A real change of electronic state at a given structure shows against its single point, and is then listed as a doubt."}, "known_errors": ["This sort of step hasn't been checked against measurements. Where 17 saddles from the same search were set against experiments, mostly for small molecules on silicon and metals, r²SCAN+rVV10's energy from the gas was off by 0.38 eV on average (70% of their mean size), and too low in 16. In a related check of 14 measured bonds of H, O, Cl and I atoms to metals, r²SCAN+rVV10 overbound by a mean 12% (28% in the four with a halogen), where RPBE erred by 5%.", "In a random 44 steps with a whole barrier, a harder search from another seed moved that by a mean 0.04 eV (3%), and lowered no highest saddle by over 0.05 eV, but in two it found only a barrier 0.3 or 0.5 eV (5 or 48%) higher. Of eight with a partial or stray path, it lowered one by 1.05 eV (75% of those barriers' mean). Of 11 with no barrier, it gave a saddle in one. ", "Energies are electronic ones, extrapolated to no smearing, with no zero-point, thermal or entropy terms and no spin–orbit coupling. They hold for this slab and coverage, and the slab's size wasn't varied for this case."], "doubts": ["Some of these results are doubtful; see the notes after them."], "reacting_bonds": {"mechanism_searched": "One C–F bond parts. The halves were drawn towards open atoms of the surface, but are free to end anywhere, or to part further.", "site_and_mechanism": "with only F drawn to Rh", "bonds_to_break": ["F67–C65"], "pairs_that_the_search_drew_together": ["Rh49–F67"]}, "outcome": "One saddle was found on the path. The lowest product found with no other bond of the gas parted is CHF₂ (on 1 Rh) + F (on 3 Rh).", "values": [{"quantity": "barrier", "definition": "The energy of the saddle less that of the path's start.", "eV": {"r²SCAN+rVV10": 1.94, "rev-vdW-DF2": 1.87, "RPBE": 2.0}, "agreement": "The slab's 2 methods with dispersion span 0.07 eV, or 4% of r²SCAN+rVV10's value.", "zero_point_term_to_add_eV": {"r²SCAN+rVV10": -0.14}}, {"quantity": "saddle's energy from the gas", "definition": "The energy of the saddle less that of the reactants apart. It's negative where the saddle lies below the gas's level.", "eV": {"r²SCAN+rVV10": 1.64, "rev-vdW-DF2": 1.71, "RPBE": 2.23}, "agreement": "The slab's 2 methods with dispersion agree on the sign, and span 0.07 eV, or 4% of r²SCAN+rVV10's value. RPBE, without dispersion, has the same sign as r²SCAN+rVV10.", "zero_point_term_to_add_eV": {"r²SCAN+rVV10": -0.13}}, {"quantity": "reverse barrier", "definition": "The energy of the saddle less that of the path's end.", "eV": {"r²SCAN+rVV10": 1.98, "rev-vdW-DF2": 1.82, "RPBE": 1.61}, "agreement": "The slab's 2 methods with dispersion span 0.16 eV, or 8% of r²SCAN+rVV10's value.", "zero_point_term_to_add_eV": {"r²SCAN+rVV10": -0.06}}, {"quantity": "largest rise", "definition": "Each method's own largest rise from one state to a later one, between the reactants and the products, among the states that it calculated. In r²SCAN+rVV10 it's from the path's start to the saddle.", "eV": {"r²SCAN+rVV10": 1.94, "rev-vdW-DF2": 1.87, "RPBE": 2.23}, "agreement": "The slab's 2 methods with dispersion span 0.07 eV, or 4% of r²SCAN+rVV10's value.", "zero_point_term_to_add_eV": {"r²SCAN+rVV10": -0.14}}, {"quantity": "adsorption energy", "definition": "The energy of the path's start less that of the reactants apart. It's negative where the gas binds, before it reacts. Only places near the reacting sites were searched.", "eV": {"r²SCAN+rVV10": -0.3, "rev-vdW-DF2": -0.16, "RPBE": 0.23}, "agreement": "The slab's 2 methods with dispersion agree on the sign, and span 0.14 eV, or 47% of r²SCAN+rVV10's value. RPBE, without dispersion, has the opposite sign to r²SCAN+rVV10.", "zero_point_term_to_add_eV": {"r²SCAN+rVV10": 0.01}}, {"quantity": "reaction energy", "definition": "The energy of the path's end less that of the reactants apart. It's negative where the step releases energy. The product is the minimum in which this path ends, and may not be the lowest.", "eV": {"r²SCAN+rVV10": -0.35, "rev-vdW-DF2": -0.11, "RPBE": 0.62}, "agreement": "The slab's 2 methods with dispersion agree on the sign, and span 0.24 eV, or 69% of r²SCAN+rVV10's value. RPBE, without dispersion, has the opposite sign to r²SCAN+rVV10.", "zero_point_term_to_add_eV": {"r²SCAN+rVV10": -0.07}}, {"quantity": "reaction energy to the lowest product found", "definition": "The energy of the same bond's splitting, to the lowest product of a separate search over sites and conformers, which a learned potential proposed and DFT relaxed. No path to that product was calculated. This case's series take this value. In it C65 is bonded to H66, F69, F68 and Rh50; F67 is bonded to Rh49, Rh61 and Rh64.", "eV": {"r²SCAN+rVV10": -0.51, "rev-vdW-DF2": -0.21, "RPBE": 0.6}, "agreement": "The slab's 2 methods with dispersion agree on the sign, and span 0.30 eV, or 59% of r²SCAN+rVV10's value. RPBE, without dispersion, has the opposite sign to r²SCAN+rVV10."}], "rate_constants": {"about": "log₁₀ of rates in s⁻¹ over one saddle at one site, by harmonic transition-state theory. Each takes its method's energies, and r²SCAN+rVV10's quantum vibrations of the atoms that the zero-point terms cover, with those under 50 cm⁻¹ raised to that. The spread is that of the methods with dispersion. It isn't the whole error, since tunnelling, other paths, anharmonic motion and the other atoms' entropy are left out. None is given where a barrier is too low for the theory, or from a molecule that the method binds by under 3kT. They haven't been checked against measurements, and aren't rates of growth or etching.", "tables": [{"of": "From the gas over the saddle. It's for a free site and an ideal gas at 1 Torr, and holds while adsorbed molecules mostly desorb again. None is given where they would mostly fill the site.", "rates": [{"celsius": 25, "log10_per_second": {"r²SCAN+rVV10": -23.5, "rev-vdW-DF2": -24.7, "RPBE": -33.5}, "spread_in_decades": 1.2}, {"celsius": 250, "log10_per_second": {"r²SCAN+rVV10": -11.9, "rev-vdW-DF2": -12.6, "RPBE": -17.6}, "spread_in_decades": 0.7}, {"celsius": 600, "log10_per_second": {"r²SCAN+rVV10": -5.4, "rev-vdW-DF2": -5.8, "RPBE": -8.8}, "spread_in_decades": 0.4}]}, {"of": "From the path's start over the saddle. The molecule can desorb instead, so this doesn't rank gases by how readily they react.", "rates": [{"celsius": 25, "log10_per_second": {"r²SCAN+rVV10": -17.9, "rev-vdW-DF2": -16.7, "RPBE": null}, "spread_in_decades": 1.2}, {"celsius": 250, "log10_per_second": {"r²SCAN+rVV10": -4.5, "rev-vdW-DF2": -3.9, "RPBE": null}, "spread_in_decades": 0.6}, {"celsius": 600, "log10_per_second": {"r²SCAN+rVV10": 2.7, "rev-vdW-DF2": null, "RPBE": null}}]}, {"of": "Backwards from the path's end over the saddle.", "rates": [{"celsius": 25, "log10_per_second": {"r²SCAN+rVV10": -19.5, "rev-vdW-DF2": -16.7, "RPBE": -13.2}, "spread_in_decades": 2.8}, {"celsius": 250, "log10_per_second": {"r²SCAN+rVV10": -5.3, "rev-vdW-DF2": -3.7, "RPBE": -1.7}, "spread_in_decades": 1.6}, {"celsius": 600, "log10_per_second": {"r²SCAN+rVV10": 2.3, "rev-vdW-DF2": 3.3, "RPBE": 4.4}, "spread_in_decades": 1.0}]}]}, "notes": ["In rev-vdW-DF2 the atoms' moments differ much from r²SCAN+rVV10's in the surface before the step, the path's start, the saddle and the path's end.", "In RPBE the atoms' moments differ much from r²SCAN+rVV10's in the surface before the step, the path's start, the saddle and the path's end."], "states": {"about": "All of these are r²SCAN+rVV10's, unless a key names another method. An atom's number is its place in the cell, and a bonded neighbour is any atom within about 1.3 times the sum of the covalent radii, which at a saddle can be a mere contact. Energies count from the surface before the step, with any arriving gas far away. An imaginary wavenumber is from DFT's curvature along a direction that the optimiser's model gave, so its size is a lower limit. Stiff vibrations are the harmonic ones above 1300 cm⁻¹, of the atoms around the reacting bonds alone. Atoms' moments are Hirshfeld's. Where a molecule has no bound empty level, its LUMO is a state of its box. A d band's centre is taken from 10 eV below the Fermi level to 5 eV above. The dipole is the whole cell's, and is positive where its positive end is on top.", "in_order": [{"state": "the surface before the step", "is": "a minimum", "bonded_neighbours_Å": {"Rh49": "9 Rh at 2.66 to 2.68"}, "bader_charges_e": {"Rh49": -0.05}, "moments_muB": {"cell": 0.5, "Rh49": -0.46}, "work_function_eV": 5.22, "d_band_centres_from_the_fermi_level_eV": {"Rh49": -1.95}, "cell's_moment_by_method_muB": {"r²SCAN+rVV10": 0.5, "rev-vdW-DF2": 0.0, "RPBE": 0.0}, "dipole_e_Å": 0.01}, {"state": "the arriving gas", "is": "a molecule of CHF₃", "lengths_Å": {"F67–C65": 1.34}, "stiff_vibrations_per_cm": [1378, 1383, 3103], "bonded_neighbours_Å": {"C65": "H66 1.09, F68 1.34, F67 1.34, F69 1.34", "F67": "C65 1.34"}, "bader_charges_e": {"C65": 1.93, "F67": -0.67}, "homo_lumo_gap_eV": {"r²SCAN+rVV10": 9.86}}, {"state": "the path's start", "is": "a minimum", "energy_eV": -0.3, "lengths_Å": {"F67–C65": 1.34, "Rh49–F67": 3.0}, "stiff_vibrations_per_cm": [1360, 1362, 3042], "bonded_neighbours_Å": {"Rh49": "9 Rh at 2.66 to 2.68", "C65": "H66 1.10, F68 1.33, F67 1.34, F69 1.34", "F67": "C65 1.34"}, "bader_charges_e": {"Rh49": -0.01, "C65": 1.9, "F67": -0.69, "sum over the atoms from the gas": -0.05}, "moments_muB": {"cell": 0.5, "Rh49": -0.46, "C65": 0.0, "F67": 0.0}, "work_function_eV": 5.28, "dipole_e_Å": -0.03}, {"state": "the saddle", "is": "a saddle", "energy_eV": 1.64, "lengths_Å": {"F67–C65": 2.33, "Rh49–F67": 1.98}, "imaginary_wavenumber_per_cm": 112, "stiff_vibrations_per_cm": [1332, 2799], "bonded_neighbours_Å": {"Rh49": "F67 1.98, 9 Rh at 2.68 to 2.71", "C65": "H66 1.11, F69 1.30, F68 1.30", "F67": "Rh49 1.98"}, "bader_charges_e": {"Rh49": 0.25, "C65": 1.45, "F67": -0.63, "sum over the atoms from the gas": -0.37}, "moments_muB": {"cell": 1.4, "Rh49": -0.25, "C65": 0.39, "F67": -0.01}, "work_function_eV": 5.13, "dipole_e_Å": 0.05}, {"state": "the path's end", "is": "a minimum", "energy_eV": -0.35, "lengths_Å": {"F67–C65": 2.97, "Rh49–F67": 1.95}, "stiff_vibrations_per_cm": [1301, 3031], "bonded_neighbours_Å": {"Rh49": "F67 1.95, 9 Rh at 2.66 to 2.70", "C65": "H66 1.10, F68 1.37, F69 1.38, Rh64 2.02", "F67": "Rh49 1.95"}, "bader_charges_e": {"Rh49": 0.28, "C65": 1.03, "F67": -0.63, "sum over the atoms from the gas": -0.82}, "moments_muB": {"cell": 1.09, "Rh49": -0.21, "C65": 0.01, "F67": -0.02}, "work_function_eV": 5.67, "dipole_e_Å": -0.25, "other_bonds_since_the_reactants": "Rh64–C65 formed"}]}, "structures": {"about": "Positions in Å of the reacting groups and the atoms that hold them, with the vacuum along +z. The minima and saddles are r²SCAN+rVV10's. The slab is periodic in its plane, so two bonded atoms may be printed a cell apart.", "the path's start": "Rh49 0.00 6.19 12.50; Rh64 -1.34 3.86 12.49; C65 -1.31 5.38 15.80; H66 -1.27 4.44 15.24; F67 -0.25 6.15 15.49; F68 -1.30 5.17 17.11; F69 -2.42 6.07 15.48", "the saddle": "Rh49 0.00 6.19 12.56; Rh64 -1.35 3.85 12.50; C65 -1.15 4.63 15.61; H66 -0.86 4.19 14.64; F67 0.06 6.31 14.54; F68 -0.93 3.94 16.69; F69 -2.23 5.34 15.69", "the path's end": "Rh49 0.00 6.19 12.54; Rh64 -1.36 3.85 12.62; C65 -1.55 3.83 14.63; H66 -0.63 4.20 15.11; F67 0.26 6.18 14.47; F68 -1.84 2.58 15.11; F69 -2.59 4.63 15.04"}, "notes_on_the_results": {"doubts": ["In r²SCAN+rVV10 this slab is slightly lower with weak magnetic moments, which are probably an artefact of the functional.", "Another proposed path, which might be lower, came to nothing in DFT. It reacted in another way first."]}, "run_times": ["search for the step's paths with the learned potential PET-MAD and D3(BJ) (69 atoms): 2,711 s on 16 vCPUs (AMD EPYC).", "starts for a second search with the learned potential PET-MAD and D3(BJ) (69 atoms): 169 s on 8 vCPUs (Intel Xeon).", "searches for saddles and their ends with a learned potential, and not DFT (69 atoms): 142 s on one shared H100.", "single points on a second search's paths with the learned potential PET-MAD and D3(BJ) (69 atoms): 28 s on 4 vCPUs (AMD EPYC).", "r²SCAN+rVV10 relaxation, with the learned potential PET-MAD choosing the steps, 9 runs (64 to 69 atoms): 113 to 2,951 s each on 16 vCPUs (AMD EPYC, AMD EPYC 9755, AMD EPYC 9R45, Intel Xeon).", "r²SCAN+rVV10 single point, with a search for lower electronic states, 12 runs (64 to 69 atoms): 426 to 2,026 s each on 16 vCPUs (AMD EPYC, AMD EPYC 9755, AMD EPYC 9R45, Intel Xeon, Intel Xeon 6975P-C).", "r²SCAN+rVV10 relaxation of a molecule in the DFT code, with the learned potential PET-MAD choosing the steps (5 atoms): 20 s on 8 vCPUs (AMD EPYC).", "r²SCAN+rVV10 single point of a molecule in the DFT code, with a search for lower electronic states (5 atoms): 22 s on 8 vCPUs (AMD EPYC).", "r²SCAN+rVV10 search for saddles and their ends in the DFT code, with the learned potential PET-MAD choosing the steps (69 atoms): 13,844 s on 16 vCPUs (Intel Xeon).", "rev-vdW-DF2 single point, with a search for lower electronic states, 2 runs (64 to 69 atoms): 201 to 415 s each on 16 vCPUs (AMD EPYC, AMD EPYC 9755).", "RPBE single point, with a search for lower electronic states, 2 runs (64 to 69 atoms): 304 to 443 s each on 16 vCPUs (Intel Xeon, Intel Xeon 6975P-C).", "rev-vdW-DF2 single point of a molecule in the DFT code, with a search for lower electronic states (5 atoms): 11 s on 8 vCPUs (AMD EPYC).", "RPBE single point of a molecule in the DFT code, with a search for lower electronic states (5 atoms): 7 s on 8 vCPUs (AMD EPYC).", "rev-vdW-DF2 single points on 3 structures in the DFT code, with a search for lower electronic states (69 atoms): 994 s on 16 vCPUs (AMD EPYC).", "RPBE single points on 3 structures in the DFT code, with a search for lower electronic states (69 atoms): 1,198 s on 16 vCPUs (AMD EPYC 9755).", "r²SCAN+rVV10 force constants by finite differences in the DFT code, 4 runs (64 to 69 atoms): 718 to 3,760 s each on 16 vCPUs (AMD EPYC, Intel Xeon).", "r²SCAN+rVV10 force constants by finite differences in the DFT code (5 atoms): 59 s on 8 vCPUs (AMD EPYC)."]}